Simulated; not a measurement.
{"formula": "C14H16N4O4Sn", "space_group": "P-1", "property": "relaxed structure and formation energy", "method": {"name": "r²SCAN+rVV10", "program": "dft", "known_error": "On molecular and organic crystals with hydrogen in our tests, none with a Hubbard U, it put 14 formation energies 0.1 eV per atom below their measured enthalpies, and made volumes 5% too small, on average. Its competing phases and elements may have used any of our builds. Put on one zero, their energies agreed within 0.13 meV per atom in nine of ten, but about one magnetic run in fifty ended in another state."}, "notes": ["The values with spin–orbit coupling rest on a further run, with no atom moved. All the others leave it out.", "The hull is built from a list of measured and predicted phases of these elements, in the same method. Most of those were relaxed by a learned potential and then loosely by DFT, which in a few left the potential's cell as it was.", "The formation energy leaves out zero-point energy, which matters with so much hydrogen.", "The cohesive energy is relative to free atoms, and not to free molecules.", "An organic compound can lie far above the hull and still keep, since its bonds change only over high barriers.", "The groups are judged by their atoms' distances, and leave out bonds to metals.", "A label such as N1 counts that element's sites, in the structure's order.", "Our list of phases has no other structure of this formula, so none was compared.", "In a crystal of molecules, the gap in r²SCAN+rVV10 was typically 35 to 45% narrower than by G₀W₀ in our tests."], "values": {"formation_energy_eV_per_atom": -0.065, "energy_above_hull_meV_per_atom": 402, "cohesive_energy_eV_per_atom": 4.66, "band_gap_eV": 2.77, "gap_is_direct": false, "least_direct_gap_eV": 2.8, "density_g_per_cm3": 1.86, "volume_Å3_per_atom": 9.7, "magnetic_order": "none", "formation_energy_with_spin_orbit_eV_per_atom": -0.065, "band_gap_with_spin_orbit_eV": 2.78, "least_direct_gap_with_spin_orbit_eV": 2.8, "covalent_groups_of_non_metals_per_formula_unit": {"C6H5N2O2": 2, "CH3": 2}, "dimensions_of_bonding": 0, "is_polar": false, "nearest_neighbours_Å": {"H–C": 1.08, "N–N": 1.28, "N–O": 1.28, "C–C": 1.39, "Sn–C": 2.12}, "neighbours": {"N1 and N3": "1 N at 1.28 to 1.29 Å, 1 O at 1.30 to 1.32 Å and 1 C at 1.43 Å", "N2 and N4": "1 N at 1.28 to 1.29 Å and 1 O at 1.28 to 1.30 Å (N–N–O 112 to 114°)", "H1, H2, H3, H4, H5, H6, H7, H8, H9, H10, H11, H12, H13, H14, H15 and H16": "1 C at 1.08 to 1.09 Å", "Sn": "2 C at 2.12 Å and 5 O at 2.22 to 2.40 Å [SnC₂O₅ pentagonal bipyramid]", "C1, C3, C5, C6, C7, C9, C10, C11, C13 and C14": "1 H at 1.08 to 1.09 Å and 2 C at 1.39 Å (C–C–C 118 to 121°)", "C2 and C8": "3 H at 1.09 Å and 1 Sn at 2.12 Å", "C4 and C12": "2 C at 1.39 Å and 1 N at 1.43 Å", "O1": "1 N at 1.30 Å and 2 Sn at 2.37 and 2.40 Å", "O2, O3 and O4": "1 N at 1.28 to 1.32 Å and 1 Sn at 2.22 to 2.28 Å (N–O–Sn 113 to 117°)"}, "lowest_mixture_of_other_formulas": [{"formula": "NH3·H2O", "space_group": "Pbca", "share_of_atoms": 0.359, "formation_energy_eV_per_atom": -0.675}, {"formula": "C", "share_of_atoms": 0.359}, {"formula": "NH3", "space_group": "P2_13", "share_of_atoms": 0.205, "formation_energy_eV_per_atom": -0.365, "structure_is_from": "the Materials Project"}, {"formula": "SnO2", "space_group": "P4_2/mnm", "share_of_atoms": 0.077, "formation_energy_eV_per_atom": -1.953, "structure_is_from": "the Materials Project"}], "energy_above_that_mixture_meV_per_atom": 402}, "structure": {"cell": {"a": 9.418, "b": 8.897, "c": 10.444, "alpha": 63.29, "beta": 79.05, "gamma": 76.54}, "sites": [["N", "2i", 0.0475, 0.3617, 0.2542], ["N", "2i", 0.1031, 0.4724, 0.2671], ["N", "2i", 0.3232, 0.9345, 0.2866], ["N", "2i", 0.3215, 0.8832, 0.1891], ["H", "2i", -0.0051, 0.1539, 0.9427], ["H", "2i", 0.0838, 0.7907, 0.8393], ["H", "2i", 0.0805, 0.0896, 0.7423], ["H", "2i", 0.0931, 0.0299, 0.5982], ["H", "2i", 0.1792, 0.2011, 0.5743], ["H", "2i", 0.2313, 0.2292, 0.8002], ["H", "2i", 0.2884, 0.3846, 0.5455], ["H", "2i", 0.3, 0.429, 0.0851], ["H", "2i", 0.281, 0.803, 0.9601], ["H", "2i", 0.3294, 0.5217, 0.6109], ["H", "2i", 0.3015, 0.6674, 0.7916], ["H", "2i", 0.3269, 0.0905, 0.4449], ["H", "2i", 0.3848, 0.3629, 0.8739], ["H", "2i", 0.3919, 0.549, 0.4305], ["H", "2i", 0.4501, 0.9944, 0.9206], ["H", "2i", 0.502, 0.2799, 0.4094], ["Sn", "2i", 0.1109, 0.693, 0.4455], ["C", "2i", 0.0172, 0.2433, 0.0956], ["C", "2i", 0.0854, 0.1361, 0.626], ["C", "2i", 0.0635, 0.211, 0.9748], ["C", "2i", 0.1023, 0.3235, 0.1326], ["C", "2i", 0.195, 0.2552, 0.8941], ["C", "2i", 0.2343, 0.369, 0.0531], ["C", "2i", 0.2802, 0.3324, 0.9344], ["C", "2i", 0.3038, 0.5136, 0.517], ["C", "2i", 0.3655, 0.8261, 0.87], ["C", "2i", 0.3785, 0.7484, 0.7773], ["C", "2i", 0.4129, 0.1162, 0.3571], ["C", "2i", 0.428, 0.039, 0.2645], ["C", "2i", 0.4612, 0.934, 0.849], ["C", "2i", 0.4889, 0.7778, 0.6643], ["O", "2i", 0.0376, 0.5052, 0.3754], ["O", "2i", 0.0624, 0.7087, 0.6614], ["O", "2i", 0.2294, 0.9018, 0.4026], ["O", "2i", 0.2223, 0.7925, 0.2166]], "relaxed_in": "r²SCAN+rVV10", "before_relaxation": {"source": "a measured one from the Crystallography Open Database", "space_group": "P-1", "cell": {"a": 9.408, "b": 9.439, "c": 10.739, "alpha": 64.31, "beta": 75.94, "gamma": 78}, "sites": [["N", "2i", 0.0465, 0.3702, 0.256], ["N", "2i", 0.1018, 0.4768, 0.2653], ["N", "2i", 0.3293, 0.9252, 0.2867], ["N", "2i", 0.3342, 0.8769, 0.1912], ["H", "2i", 0.0216, 0.1493, 0.9754], ["H", "2i", 0.0621, 0.7894, 0.8305], ["H", "2i", 0.0719, 0.1383, 0.7161], ["H", "2i", 0.0769, 0.0664, 0.6079], ["H", "2i", 0.1599, 0.2134, 0.5633], ["H", "2i", 0.2431, 0.2296, 0.8328], ["H", "2i", 0.2746, 0.4141, 0.5226], ["H", "2i", 0.2868, 0.4382, 0.0721], ["H", "2i", 0.2958, 0.791, 0.9496], ["H", "2i", 0.3233, 0.5151, 0.5851], ["H", "2i", 0.3264, 0.6802, 0.791], ["H", "2i", 0.339, 0.0669, 0.4405], ["H", "2i", 0.3738, 0.3702, 0.8808], ["H", "2i", 0.381, 0.543, 0.4274], ["H", "2i", 0.4497, 0.9722, 0.9154], ["H", "2i", 0.4897, 0.2522, 0.4037], ["Sn", "2i", 0.1167, 0.6855, 0.4457], ["C", "2i", 0.0254, 0.2444, 0.11], ["C", "2i", 0.0739, 0.1625, 0.6192], ["C", "2i", 0.0757, 0.2066, 0.9953], ["C", "2i", 0.1038, 0.331, 0.1361], ["C", "2i", 0.2076, 0.2551, 0.9102], ["C", "2i", 0.2336, 0.3794, 0.053], ["C", "2i", 0.2848, 0.3388, 0.9385], ["C", "2i", 0.2985, 0.5166, 0.5029], ["C", "2i", 0.3704, 0.8186, 0.8715], ["C", "2i", 0.3885, 0.7527, 0.7767], ["C", "2i", 0.4109, 0.0981, 0.3604], ["C", "2i", 0.4267, 0.0365, 0.2628], ["C", "2i", 0.4627, 0.9261, 0.8519], ["C", "2i", 0.4978, 0.7931, 0.6604], ["O", "2i", 0.0387, 0.5027, 0.3776], ["O", "2i", 0.0624, 0.7042, 0.6542], ["O", "2i", 0.2353, 0.8819, 0.4065], ["O", "2i", 0.2402, 0.7805, 0.2213]]}}, "measured": ["Measured at an unlisted temperature: a = 9.408 Å, b = 9.439 Å, c = 10.739 Å, α = 64.31°, β = 75.94° and γ = 78.00° (Chemical Communications, 2005; COD 7100189). The relaxed volume is 8.6% smaller. In the measured cell, the relaxed fractional coordinates put every atom but H within 0.26 Å of its measured place, and every H within 0.47 Å. A measured place of H is often rough, above all where it was found with X-rays, which hardly see H and put it too near the atom that it is bonded to. One C atom's 2 nearest C in the measured crystal lie at a mean of 1.36 Å, and in the relaxed one the same atoms lie at a mean of 1.39 Å. Either the calculation or the measurement may be at fault, since published coordinates are often much less sure than the cell."], "notes_on_the_results": {"notes": ["DFT reaches this structure both by itself and after a learned potential has taken the relaxation's first steps. No distortion of lower symmetry was looked for, except any that an order of spins or orbitals brings, so the crystal may be unstable against one.", "Its volume ends 9% smaller than in the measured structure from which it began. The calculation leaves out thermal and zero-point expansion.", "Through its 5 O, Sn shares an edge with 1 Sn. That count leaves out N and C.", "The strongest bonds, judged by their lengths, form separate Sn₂C₂₈O₈N₈H₃₂ groups, and the shortest contact between those is H–H at 2.10 Å. Between atoms other than H it is N–C at 3.14 Å.", "The formation energy is relative to N₂ molecules, H₂ molecules, grey Sn, graphite and O₂ molecules.", "No moments survive from a start with parallel spins.", "The band gap is indirect, from the zone-boundary point k = (0.5, 0, 0) to the zone-boundary point k = (0, 0, 0.5). The least direct gap lies at the zone-boundary point k = (0.5, 0, 0.5). Here k is in the reciprocal axes of the conventional cell."]}, "run_times": {"relaxation_and_ground_state": ["The learned potential PET-MAD, first guess at the structure, which DFT may not use (78 atoms): 1.8 min on 4 vCPUs (AMD EPYC).", "r²SCAN+rVV10 single point, 3 runs (78 atoms, 12 k-points): from 13 s to 30 s (spin-polarised) on 16 vCPUs (Intel Xeon), summing to 67 s.", "r²SCAN+rVV10 relaxation, 5 runs (78 atoms): from 7 s (12 k-points, 2 steps) to 91 s (64 k-points, 2 steps) on 16 vCPUs, summing to 4.2 min.", "r²SCAN+rVV10 single point with band energies, 2 runs (78 atoms, 18 k-points): 16 s (bands at 37 k-points) and 73 s (bands at 68 k-points) on 16 vCPUs.", "r²SCAN+rVV10+SOC single point with band energies (78 atoms, 12 k-points, bands at 13 k-points): 86 s on 16 vCPUs (Intel Xeon).", "Together these used 2.3 vCPU-hours."]}}